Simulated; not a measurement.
{"formula": "Mg4MnNb3N8", "space_group": "R-3m", "property": "optical response and colour of a metal", "method": {"name": "r²SCAN", "program": "dft", "known_error": "In our tests on 21 metals, its reflectance near 633 nm missed the measured one by 4 percentage points in the median, but by 19 to 28 in copper, TiN and AuAl₂, and in an earlier test by 38 in VN."}, "notes": ["The spectrum is that of independent particles, without local fields or spin–orbit coupling. The free electrons' damping isn't calculated, but taken as 0.1 eV. The transitions between bands are smeared by 0.1 eV, and their lifetimes, which would smooth peaks and dips, are left out.", "A reflectance is a flat surface's at normal incidence, and the colour is that of its mirror reflection in daylight. They and ε are means over polarisations. The film is free-standing and has that mean ε, and the sunlight is AM1.5G. The sphere is far smaller than the wavelength, and a value for a range is a mean over photon energy. The dip is the lowest clear local minimum from 390 to 750 nm, and its place is only rough.", "These are the figures of the magnetic order that is given, and can change much with that order. The plasma energy and colour can be far off if the moments are false.", "The lowest plasmon is taken as the first energy at which ε₁ rises through zero with an ε₂ under 2, or under 5 if that zero is sharp. The strongest peak of energy loss can lie far higher.", "The remaining notes are on the crystal's structure and ground state.", "r²SCAN can give a metal moments that are too large, or that the real one lacks, and can choose the wrong order."], "caution": "The crystal's structure or ground state is in some doubt; see the notes after the results.", "structure": {"cell": {"a": 6.141, "c": 15.227}, "sites": [["Mg", "3a", 0, 0, 0], ["Mg", "9e", 0.5, 0, 0], ["Mn", "3b", 0, 0, 0.5], ["Nb", "9d", 0.5, 0, 0.5], ["N", "6c", 0, 0, 0.2472], ["N", "18h", 0.1693, 0.8307, 0.5791]], "relaxed_in": "r²SCAN", "starting_structure": "a calculated one from the Alexandria database"}, "values": {"unscreened_plasma_energy_of_free_electrons_eV": 3.68, "least_unscreened_plasma_energy_over_polarisations_eV": 2.59, "polarisation_of_plasmon_and_onset": "across c", "lowest_plasmon_eV": 1.54, "interband_onset_eV": null, "width_of_clear_window_above_plasmon_eV": 0.0, "reflectance_percent": {"450 nm": 29, "550 nm": 20, "633 nm": 25, "650 nm": 23}, "permittivity_at_633_nm": {"ε1": 6.1, "ε2": 4.3}, "dip_in_reflectance": {"wavelength_nm": 540, "reflectance_percent": 19}, "interband_ε2": {"0.5 eV": 22, "0.75 eV": 7.7, "1 eV": 3.2, "1.25 eV": 1.6, "1.5 eV": 1.5, "2 eV": 4.6, "3 eV": 6.7, "5 eV": 4.5}, "colour_CIELAB": {"L*": 54, "a*": 10, "b*": -10, "C*": 14}, "sunlight_absorbed_by_an_opaque_piece_percent": 63, "daylight_through_a_10_nm_film_percent": 66, "width_of_hyperbolic_range_eV": 0.26, "absorption_of_a_small_sphere_in_water_um2_per_um3": {"400 to 700 nm": 9.8, "700 to 1350 nm": 16}, "mean_interband_ε2_from_800_to_2500_nm": 5.2}, "ground_state": {"method": "r²SCAN", "program": "dft", "energy_above_hull_meV_per_atom": 77, "magnetic_order": "ferromagnetic"}, "notes_on_the_results": {"notes": ["The free electrons' plasma energy is 3.68 eV (4.1 across c and 2.6 along c). The plasmon is given for light polarised across c, where the crystal conducts best. With the transitions between bands, the lowest plasmon lies at 1.54 eV, where that polarisation's ε₁ rises through zero and ε₂, with the free electrons' part, is 2.3. With such a loss a zero counts only if its width is under a fifth of its energy, and this one's width is 0.28 eV, which depends on the assumed damping. By axis, the lowest plasmons are: 1.54 eV across c and 1.06 eV along c.", "Up to 8 eV, the mean ε₂ of the transitions between bands has local peaks of 4.6 at 2.1 eV and 6.7 at 3.0 eV. For light polarised across c, the ε₂ of the transitions between bands is already over 1 at 0.3 eV, the lowest energy that is looked at, so no onset is given. It is over 1 at the plasmon, so no clear window, in which it would stay under 1, opens there.", "At 633 nm, depending on the polarisation, it reflects 26% across c and 23% along c, a contrast of 3 points.", "Between 0.5 and 5 eV, a small sphere of it in water absorbs with its most prominent peak at 1.36 eV, where its cross-section for each volume is 38 μm² per μm³ and ε is −3.3 + 2.6i for the polarisation that absorbs most. The sphere's plasmon needs ε₁ near −3.5 and a small ε₂.", "From 1.13 eV to 1.39 eV the crystal is hyperbolic: ε₁ is negative for one polarisation and positive for another, and in both larger in size than ε₂. The loss matters least at 1.20 eV, where ε is −7.5 + 3.4i across c and 2.0 + 0.86i along c. Its lower end is set by the positive ε₁, and just beyond it ε is 0.95 + 1.1i along c. Its upper end is set by the negative ε₁, and just beyond it ε is −2.4 + 2.5i across c.", "The remaining notes are on the crystal's structure and ground state.", "Without a U, r²SCAN may turn an insulating nitride with moments into a metal: in our tests HSE06 opened a gap of over 0.3 eV in 12 of 40 such metals."]}, "run_times": {"this_property": ["r²SCAN single point with independent-particle optics (16 atoms, 12×12×12 k-mesh, 148 bands, k·p interpolation between the k-points, spin-polarised): 4.8 min on 16 vCPUs (Intel Xeon)."]}}